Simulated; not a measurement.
{"formula": "V3Ru3Rh2", "space_group": "Pmmm", "property": "Mössbauer parameters", "of": {"nucleus": "99Ru"}, "method": {"name": "r²SCAN", "program": "dft", "known_error": "In our tests its isomer shifts missed 11 measured ones by 0.06 mm/s on average, of a range of 1.9."}, "notes": ["The parameters are for atoms at rest. Velocities are for the γ ray of 89.4 keV. The coupling is eQVzz, for the excited level's tabulated quadrupole moment Q of +231 mb (Stone, IAEA, INDC(NDS)-0833, 2021). A site's number counts its element's sites in the structure's order.", "The hyperfine field rests on the calculated magnetic order, leaves out its orbital and dipolar parts, which can be as large, and isn't given as a value. In our tests on two oxides, with parallel spins, it was 0.9 and 2.9 times the measured one.", "The isomer shift is against Ru metal, from the density at the nucleus by a straight line that is fitted to the measured shifts of 11 sites. Four of those are complex ions, which we calculated in salts of our own choice. We haven't compared this nucleus's calculated couplings with measured ones.", "The gradients are those of the magnetic state, whose order, uneven filling of the orbitals or slight distortion can give a site a gradient or an asymmetry that the structure's symmetry forbids."], "caution": "The crystal's structure or ground state is in some doubt; see the notes after the results.", "structure": {"cell": {"a": 3.628, "b": 3.813, "c": 7.815}, "sites": [["V", "1a", 0, 0, 0], ["V", "2r", 0, 0.5, 0.2662], ["Ru", "1c", 0, 0, 0.5], ["Ru", "1f", 0.5, 0.5, 0], ["Ru", "1h", 0.5, 0.5, 0.5], ["Rh", "2s", 0.5, 0, 0.2502]], "relaxed_in": "r²SCAN", "starting_structure": "a calculated one from the Alexandria database"}, "values": {"sites": {"Ru1": {"isomer_shift_mm_per_s": 0.09, "quadrupole_coupling_mm_per_s": -0.14, "Vzz_1e21_V_per_m2": -1.76, "asymmetry": 0.01, "Vzz_axis": "along c", "contact_hyperfine_field_T": null}, "Ru2": {"isomer_shift_mm_per_s": 0.04, "quadrupole_coupling_mm_per_s": 0.56, "Vzz_1e21_V_per_m2": 7.22, "asymmetry": 0.5, "Vzz_axis": "along a", "contact_hyperfine_field_T": null}, "Ru3": {"isomer_shift_mm_per_s": 0.12, "quadrupole_coupling_mm_per_s": -0.21, "Vzz_1e21_V_per_m2": -2.73, "asymmetry": 0.46, "Vzz_axis": "along b", "contact_hyperfine_field_T": null}}, "mean_isomer_shift_mm_per_s": 0.08}, "ground_state": {"method": "r²SCAN", "program": "dft", "energy_above_hull_meV_per_atom": 95, "magnetic_order": "ferromagnetic", "kind_of_order_is_decided_in_this_method": false}, "notes_on_the_results": {"notes": ["At Ru1 the calculation gives a contact hyperfine field of −0.3 T, counted as positive along the crystal's net spin moment.", "At Ru2 the calculation gives a contact hyperfine field of −7.3 T, counted as positive along the crystal's net spin moment.", "At Ru3 the calculation gives a contact hyperfine field of +0.2 T, counted as positive along the crystal's net spin moment.", "By Löwdin's projections, Ru1's d orbitals hold 7.28 electrons, and dxy + dx²−y² − (dxz + dyz)/2 − dz² is −0.10, with z along the axis of Vzz; Ru2's d orbitals hold 7.36 electrons, and dxy + dx²−y² − (dxz + dyz)/2 − dz² is −0.02, with z along the axis of Vzz; Ru3's d orbitals hold 7.30 electrons, and dxy + dx²−y² − (dxz + dyz)/2 − dz² is +0.04, with z along the axis of Vzz. These counts move charge from anions to cations, so they compare only between sites with like neighbours, and to about 0.03 electron. A positive imbalance makes Vzz more positive, but uneven p orbitals, which aren't counted, often outweigh it.", "The remaining notes are on the crystal's structure and ground state.", "The magnetic order is undecided, since the lowest states are too close to rank with confidence. DFT often gives a metal weak moments that the real one lacks, so this one's may not be real."]}, "run_times": {"this_property": ["r²SCAN single point with electric field gradients, 2 runs (8 atoms, spin-polarised): 74 s (1,716 k-points) and 2.6 min (3,762 k-points) on 16 vCPUs.", "r²SCAN single point (8 atoms, 784 k-points, spin-polarised): 57 s on 16 vCPUs (AMD EPYC).", "Together these used 77 vCPU-minutes."]}}